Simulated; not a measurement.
{"formula": "Y3Ti2Al9", "space_group": "Immm", "property": "Bader charges", "method": {"name": "r²SCAN, with Bader's analysis of the density", "program": "our DFT code", "known_error": "In our tests on over 100 crystals, our DFT code's and VASP's mean charges of an element differed by 0.01 e in the median, and by about 0.3 e at most, in perchlorates, where our DFT code's match a calculation with all the electrons."}, "notes": ["Sites are numbered by element in the order of the structure's list, and are given only where an element's atoms differ by 0.05 e or more.", "A Bader charge is not an oxidation state: in a salt it's usually smaller, and in an alloy it also counts how the atoms share the space.", "Our own script averages the atoms' charges, and gives any maximum of the density on a bond between two like atoms of a non-metal or metalloid to those atoms.", "Electrons between the atoms, as in an electride, count as an atom's unless the density has a maximum there."], "caution": "The crystal's structure or ground state is in some doubt; see the notes after the results.", "structure": {"cell": {"a": 4.33, "b": 9.617, "c": 13.228}, "sites": [["Y", "2a", 0, 0, 0], ["Y", "4i", 0, 0, 0.2995], ["Ti", "4h", 0, 0.1807, 0.5], ["Al", "2d", 0.5, 0, 0.5], ["Al", "8l", 0, 0.2818, 0.1339], ["Al", "8l", 0, 0.3616, 0.3416]], "relaxed_in": "r²SCAN", "starting_structure": "a calculated one from the Alexandria database"}, "values": {"mean_charges_e": {"Y": 1.52, "Ti": 0.79, "Al": -0.68}, "charges_of_unlike_sites_e": {"Y1": 1.56, "Y2": 1.5, "Al1": -0.6, "Al2": -0.65, "Al3": -0.74}, "mean_basin_volumes_Å3": {"Y": 16.9, "Ti": 14.0, "Al": 21.9}}, "ground_state": {"method": "r²SCAN", "program": "our DFT code", "energy_above_hull_meV_per_atom": 88, "magnetic_order": "antiferromagnetic"}, "notes_on_the_results": {"notes": ["The remaining notes are on the crystal's structure and ground state.", "Only some starts reach its moments, and DFT often gives such a metal moments that the real one lacks, so this one's may not be real."]}, "run_times": {"this_property": ["Our DFT code, r²SCAN single point with Bader charges (28 atoms, 162 k-points, spin-polarised): 36 s on 16 vCPUs (AMD EPYC)."]}}